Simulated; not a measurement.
{"formula": "LaPtCuGa2", "space_group": "P4/nmm", "property": "orbital make-up of the electronic states", "method": {"name": "r²SCAN, with Löwdin's projections of the states", "program": "our DFT code", "known_error": "In our tests on 61 crystals, our DFT code and VASP agreed within 0.05 eV on a centre and 1 point on a share nine times in ten, but another choice of orbitals often changes a share by 10 to 60% of itself, and typically moves a centre by 0.1 eV, or by 0.3 for an early metal's d and 0.7 for a metal's p."}, "notes": ["Our DFT code projects the states on free atoms' orbitals, made orthogonal by Löwdin's method, and our own script averages over energy, so counts and shares are approximate.", "A shell's centre is the mean energy of the middle 80% of its filled states, over all its element's atoms, and its marks are the means around their 10% and 90% points. Its count includes its share of the bonds, so a formally empty shell has one too.", "Energies are from the Fermi level, and states are counted down to −12 eV, or −17 for La 5d, Ga 4s and Ga 4p. A shell may have gaps between its marks, so its centre is a mean and needn't be a level. Weight in a distant band can pull a mark far out, and the centre too.", "Densities of states are of both spins, and are converged to about 5%, except beside narrow peaks and in dips. Those at the Fermi level are averaged over about 0.1 eV, so beside a steep edge they take in its tail.", "The rest of the states lies in shells that aren't named, such as most elements' outer s, or in no orbital, as between the atoms. Most metals' empty p shells aren't projected on, so their neighbours' counts and shares take in part of that weight.", "The d shell of La is wide enough to take in part of the neighbours' states, so its weight in the filled states and at the Fermi level can be too high.", "The f shell of La is empty in the free atom, so its count is mixed in from other states, and its weight in the filled states and at the Fermi level depends much on the projection.", "These states are calculated without spin–orbit coupling, which would split Pt 5d."], "structure": {"origin_choice": 2, "cell": {"a": 4.364, "c": 10.006}, "sites": [["La", "2c", 0.25, 0.25, 0.2472], ["Pt", "2c", 0.25, 0.25, 0.6327], ["Cu", "2a", 0.75, 0.25, 0], ["Ga", "2b", 0.75, 0.25, 0.5], ["Ga", "2c", 0.25, 0.25, 0.8828]], "relaxed_in": "r²SCAN", "starting_structure": "a calculated one from the Open Quantum Materials Database"}, "values": {"filled_shells": {"La 5d": {"electrons_per_atom": 2.1, "centre_eV": -2.57, "lower_mark_eV": -7.0, "upper_mark_eV": -0.2}, "La 4f": {"electrons_per_atom": 0.2, "centre_eV": -1.88, "lower_mark_eV": -4.8, "upper_mark_eV": -0.2}, "Pt 5d": {"electrons_per_atom": 8.9, "centre_eV": -3.57, "lower_mark_eV": -5.0, "upper_mark_eV": -2.2}, "Cu 3d": {"electrons_per_atom": 9.7, "centre_eV": -3.19, "lower_mark_eV": -3.9, "upper_mark_eV": -2.5}, "Ga 4s": {"electrons_per_atom": 1.2, "centre_eV": -6.53, "lower_mark_eV": -8.7, "upper_mark_eV": -1.6}, "Ga 4p": {"electrons_per_atom": 2.3, "centre_eV": -2.78, "lower_mark_eV": -6.2, "upper_mark_eV": -0.3}}, "states_at_the_fermi_level_per_eV_per_atom": 0.63, "mean_states_per_eV_per_atom_in_ranges_from_the_fermi_level": {"−1.5 to 0 eV": 0.52, "−0.3 to 0 eV": 0.7, "0 to 0.3 eV": 0.51, "0 to 1.5 eV": 0.42}, "shares_at_the_fermi_level_percent": {"Ga 4p": 41, "La 5d": 31, "Pt 5d": 9, "Cu 3d": 5, "Ga 4s": 3, "La 4f": 3, "the rest": 7}, "states_at_the_fermi_level_per_eV_per_atom_of_its_element": {"La 5d": 0.99, "La 4f": 0.1, "Pt 5d": 0.29, "Cu 3d": 0.15, "Ga 4s": 0.051, "Ga 4p": 0.64}}, "ground_state": {"method": "r²SCAN", "program": "our DFT code", "energy_above_hull_meV_per_atom": 13, "magnetic_order": "none"}, "notes_on_the_results": {"notes": ["Within 1.5 eV of the Fermi level the density of states, per eV and atom and averaged over about 0.1 eV, is highest (0.72) at −0.20 eV. It stays above half of that from −1.38 to +1.18 eV. Within 1.5 eV of the Fermi level it is lowest (0.32) at the upper end of that range."]}, "run_times": {"this_property": ["Our DFT code, r²SCAN single point with density of states (10 atoms, 256 k-points, 1,575-point k-mesh for the density of states): 17 s on 16 vCPUs (AMD EPYC)."]}}